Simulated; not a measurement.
{"material": "amorphous Ge₅₄Nb₄₆ oxide", "family": "optical oxide films and glasses", "design": {"base": "Ge", "second": "Nb", "second_percent": 46, "third": null, "third_percent": 0, "fourth": null, "fourth_percent": 0}, "nominal_atomic_percent": {"Ge": 16.72, "Nb": 14.24, "O": 69.04}, "method": "One cell of this glass, which learned potentials quenched from the melt and DFT then relaxed. One cell's values scatter about the glass's. Springs kept the hot anions from pairing. So fast a quench leaves more disorder than a real glass has, and the composition may really crystallise or unmix. VASP then calculated the cells in r²SCAN+rVV10 at one k-point, without spin. A cell counts as relaxed if no force is over 0.15 eV/Å. A learned potential proposes how the ions follow a strain or a field, and directions in which it slides are pinned. That can leave one cell's modulus a fifth too high. The moduli are Voigt's averages, an upper bound. Neighbours are counted within 1.32 times the cation's usual distance to its three nearest anions, and their means are over the cations. The mean bond length averages each kind of bond's median. The formation energy is from the elements' crystals and molecules, whose runs had their own cutoff and k-meshes, with no correction. The electrons' responses are plain r²SCAN's. The spectrum is of independent electrons on a finer mesh, with the empty bands raised by HSE06's shift. Tauc's line is fitted where α is 30,000 to 200,000 per cm, and no gap is given where it ends well below the cells' lowest transitions. The index is at 633 nm, from ε∞ in a finite field, with that spectrum's dispersion.", "check_against_measurements": {"summary": "Against measurements on dense films and bulk glasses of oxides and oxynitrides, this method's mean error, and its root-mean-square error in a change, were: density 1% low and 5% (45 cases); Young's modulus 18% low and 21% (29 cases); index 1% high and 3% (34 cases); dielectric constant κ 3% low and 37% (76 cases); Tauc gap 13% low and 23% (31 cases, and 1 with no value). Over amorphous materials of all sorts, they were 1% high and 2% for 50 bond lengths, and 1% high and 13% for 53 coordination numbers. No formation energy or thermal conductivity was compared.", "properties": {"density": {"bar": "met", "least_change_taken_as_resolved": "12%"}, "Young's modulus": {"bar": "missed, with an error in a change of 21% (23% among films), against a bar of 11% and 64% for predicting no change", "least_change_taken_as_resolved": "26%"}, "refractive index": {"bar": "missed, with an error in a change of 4.1% among films, against a bar of 3.5% and 19% for predicting no change", "least_change_taken_as_resolved": "7%"}, "dielectric constant κ": {"bar": "missed, with an error in a change of 37% (45% among films), against a bar of 15% and 90% for predicting no change", "least_change_taken_as_resolved": "57%"}, "Tauc gap": {"bar": "missed, with an error in a change of 23%, against a bar of 9% and 39% for predicting no change", "least_change_taken_as_resolved": "26%"}, "mean bond length": {"bar": "missed, with an error in a change of 2.7% among films, against a bar of 2% and 22% for predicting no change", "least_change_taken_as_resolved": "4%"}, "mean coordination number": {"bar": "missed, with an error in a change of 13% (15% among films), against a bar of 10% and 69% for predicting no change", "least_change_taken_as_resolved": "17%"}}}, "atoms_in_the_cell": {"Ge": 17, "Nb": 14, "O": 69}, "density_g_per_cm3": 3.993, "youngs_modulus_gpa": 63.114, "mean_coordination": 4.645, "mean_bond_length_angstrom": 1.842, "formation_energy_ev_per_atom": -2.26, "bulk_modulus_gpa": 44.228, "shear_modulus_gpa": 25.002, "failures": [], "structure_from_the_learned_potential": {"cubic_cell_side_angstrom": 11.51, "positions_angstrom": {"Ge": [[0.608, 1.079, 1.515], [10.116, 4.046, 10.263], [3.819, 4.173, 10.286], [10.224, 9.88, 6.52], [9.336, 0.207, 1.257], [11.434, 3.284, 7.817], [7.649, 6.648, 2.081], [7.492, 2.795, 2.31], [9.82, 4.481, 1.643], [5.288, 1.595, 9.383], [10.894, 2.472, 4.141], [5.171, 5.034, 1.214], [9.18, 1.273, 6.388], [2.432, 10.363, 3.161], [4.057, 9.635, 0.78], [3.658, 5.736, 4.205], [1.128, 5.934, 10.674]], "Nb": [[6.848, 10.516, 10.909], [2.383, 2.761, 5.712], [1.929, 10.695, 6.257], [5.463, 7.312, 10.215], [9.916, 8.85, 3.171], [3.808, 1.45, 0.508], [4.46, 8.155, 6.588], [6.637, 11.283, 7.234], [1.008, 7.934, 7.805], [0.641, 6.64, 2.421], [10.587, 5.785, 5.589], [6.826, 5.724, 5.455], [5.126, 1.141, 4.127], [6.887, 4.375, 8.828]], "O": [[2.637, 4.485, 5.02], [1.103, 11.201, 2.416], [1.668, 9.738, 4.581], [8.863, 11.003, 6.767], [8.863, 6.142, 5.871], [2.134, 4.624, 10.108], [0.004, 10.995, 6.189], [3.21, 11.143, 0.402], [1.05, 2.056, 4.629], [6.605, 2.297, 3.7], [8.935, 3.636, 2.909], [6.044, 9.592, 7.096], [11.461, 4.879, 2.047], [7.359, 5.935, 3.629], [7.148, 11.13, 9.127], [6.681, 2.609, 9.577], [9.026, 5.989, 1.24], [1.108, 7.237, 9.508], [8.542, 10.648, 0.102], [1.622, 3.243, 7.35], [11.458, 8.475, 2.162], [8.758, 4.222, 9.218], [6.67, 4.029, 1.37], [6.271, 7.276, 6.136], [4.214, 2.339, 5.173], [9.668, 10.656, 2.627], [10.846, 0.549, 0.424], [10.852, 4.824, 7.309], [6.061, 0.069, 5.268], [5.741, 10.117, 0.956], [4.476, 5.746, 11.131], [11.038, 2.121, 2.445], [11.29, 2.992, 9.522], [8.294, 8.253, 2.463], [0.375, 7.014, 6.252], [4.089, 5.291, 2.548], [4.269, 3.532, 0.431], [6.822, 5.975, 9.822], [5.183, 5.037, 4.977], [9.639, 3.387, 0.291], [1.618, 9.74, 7.862], [10.611, 6.786, 3.779], [3.193, 9.105, 2.212], [5.431, 0.567, 10.837], [9.586, 1.449, 4.681], [10.62, 1.931, 7.094], [10.667, 8.776, 7.761], [2.785, 7.489, 7.278], [4.091, 8.43, 11.062], [9.792, 9.077, 5.014], [4.777, 1.426, 2.022], [2.523, 0.878, 6.498], [7.604, 1.627, 6.922], [1.99, 1.939, 0.905], [10.865, 4.11, 4.717], [6.176, 6.643, 1.142], [5.115, 0.773, 7.872], [3.649, 11.461, 3.766], [3.721, 2.24, 9.98], [3.993, 7.34, 4.937], [6.764, 8.724, 10.399], [2.005, 6.48, 3.552], [3.704, 9.799, 6.264], [8.004, 1.328, 1.467], [1.51, 6.627, 0.702], [7.016, 4.539, 6.996], [4.877, 4.348, 8.895], [4.933, 7.55, 8.525], [10.94, 5.528, 10.684]]}}, "structure_relaxed_by_dft": {"cubic_cell_side_angstrom": 11.482, "positions_angstrom": {"Ge": [[0.618, 1.088, 1.522], [10.074, 3.998, 10.241], [3.803, 4.126, 10.235], [10.203, 9.861, 6.502], [9.327, 0.242, 1.256], [11.43, 3.345, 7.786], [7.631, 6.648, 2.043], [7.464, 2.806, 2.327], [9.801, 4.468, 1.641], [5.275, 1.553, 9.359], [10.874, 2.464, 4.153], [5.145, 5.023, 1.192], [9.145, 1.31, 6.371], [2.411, 10.334, 3.189], [4.054, 9.596, 0.803], [3.634, 5.733, 4.176], [1.118, 5.897, 10.635]], "Nb": [[6.84, 10.475, 10.904], [2.391, 2.751, 5.709], [1.938, 10.68, 6.256], [5.472, 7.272, 10.197], [9.903, 8.843, 3.15], [3.817, 1.425, 0.523], [4.45, 8.127, 6.577], [6.647, 11.235, 7.212], [0.989, 7.896, 7.755], [0.65, 6.649, 2.396], [10.572, 5.808, 5.544], [6.812, 5.69, 5.428], [5.117, 1.137, 4.147], [6.865, 4.322, 8.777]], "O": [[2.626, 4.464, 4.987], [1.081, 11.182, 2.444], [1.643, 9.683, 4.6], [8.848, 11.003, 6.767], [8.845, 6.12, 5.852], [2.114, 4.579, 10.061], [11.479, 10.996, 6.172], [3.185, 11.098, 0.425], [1.064, 2.036, 4.614], [6.573, 2.328, 3.725], [8.912, 3.643, 2.925], [6.053, 9.549, 7.056], [11.439, 4.881, 2.053], [7.339, 5.965, 3.602], [7.118, 11.086, 9.115], [6.653, 2.584, 9.596], [9.002, 5.967, 1.199], [1.071, 7.186, 9.46], [8.541, 10.647, 0.097], [1.651, 3.287, 7.341], [11.462, 8.481, 2.145], [8.741, 4.173, 9.161], [6.666, 4.05, 1.376], [6.249, 7.216, 6.159], [4.229, 2.321, 5.233], [9.665, 10.651, 2.619], [10.835, 0.574, 0.406], [10.906, 4.926, 7.315], [6.09, 0.056, 5.248], [5.74, 10.082, 0.99], [4.439, 5.713, 11.077], [11.006, 2.13, 2.443], [11.256, 2.961, 9.478], [8.295, 8.256, 2.398], [0.391, 7.079, 6.135], [4.044, 5.285, 2.509], [4.285, 3.495, 0.422], [6.799, 5.908, 9.794], [5.161, 5.033, 4.926], [9.603, 3.344, 0.303], [1.594, 9.698, 7.838], [10.555, 6.79, 3.728], [3.208, 9.079, 2.253], [5.406, 0.525, 10.819], [9.526, 1.457, 4.654], [10.609, 2.037, 6.974], [10.614, 8.734, 7.737], [2.777, 7.457, 7.262], [4.092, 8.398, 11.044], [9.737, 9.075, 4.994], [4.776, 1.376, 2.051], [2.487, 0.9, 6.557], [7.575, 1.657, 6.945], [2.01, 1.945, 0.927], [10.849, 4.116, 4.716], [6.146, 6.637, 1.104], [5.101, 0.74, 7.84], [3.586, 11.456, 3.86], [3.702, 2.204, 9.95], [3.983, 7.341, 4.919], [6.767, 8.677, 10.416], [1.994, 6.487, 3.556], [3.701, 9.792, 6.29], [7.961, 1.323, 1.495], [1.523, 6.604, 0.685], [6.994, 4.479, 6.941], [4.856, 4.305, 8.831], [4.929, 7.524, 8.509], [10.905, 5.474, 10.691]]}}, "run_times": ["melt and quench on the learned potential PET-MAD-S 1.6 (with VASP's single points, to correct its pressure), 6 runs (97 to 100 atoms): 5,330 to 10,030 s each on 4 vCPUs (AMD EPYC, Intel Xeon).", "r²SCAN+rVV10 relaxation in VASP, 6 runs (97 to 100 atoms): 824 to 2,080 s each on 16 vCPUs (AMD EPYC, Intel Xeon).", "r²SCAN response to a field in VASP, 4 runs (97 to 100 atoms): 2,115 to 4,668 s each on 16 vCPUs (AMD EPYC, Intel Xeon).", "r²SCAN+rVV10 force constants in VASP, 4 runs (97 to 100 atoms): 1,403 to 2,148 s each on 16 vCPUs (AMD EPYC, Intel Xeon).", "r²SCAN+rVV10 elastic constants in VASP, 6 runs (97 to 100 atoms): 1,696 to 3,983 s each on 16 vCPUs (AMD EPYC, Intel Xeon).", "HSE06 levels in VASP, 4 runs (97 to 100 atoms): 343 to 457 s each on 16 vCPUs (AMD EPYC).", "r²SCAN optical spectrum in VASP, 4 runs (97 to 100 atoms): 995 to 1,513 s each on 16 vCPUs (AMD EPYC, Intel Xeon).", "r²SCAN response to a field in VASP (again, by damped steps, as the Born charges had missed their sum rule), 3 runs (97 to 100 atoms): 6,866 to 11,798 s each on 16 vCPUs (AMD EPYC)."]}